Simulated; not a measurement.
{"formula": "K2PtTe3O12", "space_group": "R-3m", "property": "spin–orbit splittings at the band edges", "method": {"name": "r²SCAN with spin–orbit coupling", "program": "dft", "known_error": "In our tests on 11 semiconductors with no atom heavier than tellurium, r²SCAN's split-off energies were typically 5% under the measured ones (in Carrier and Wei, arXiv:cond-mat/0403409), while its gaps are usually too narrow, and its spin splittings have had only one test against measurement (Sakano et al., arXiv:1205.3005)."}, "notes": ["The bands, and so the gap, were made self-consistent with spin–orbit coupling, with no atom moved.", "The crystal has an inversion, which with time reversal keeps every level twofold, so no band's spins are split.", "The remaining notes are on the crystal's structure and ground state.", "In our tests on compounds of Rh, Ir, Pd, Pt or Au with oxygen or a halogen, the gap in r²SCAN was typically 30 to 50% narrower than HSE06's, which may itself be too wide.", "With spin–orbit coupling a gap in r²SCAN is usually too narrow, so it needn't be nearer the real one than the gap without."], "values": {"r²SCAN_gap_without_the_coupling_eV": 1.7, "r²SCAN_gap_with_the_coupling_eV": 1.56, "valence_top_at": "Γ", "conduction_bottom_at": "Γ", "valence_spin_splitting_meV": 0, "valence_spin_splitting_coefficient_α_eV_Å": 0, "conduction_spin_splitting_meV": 0, "conduction_spin_splitting_coefficient_α_eV_Å": 0}, "structure": {"cell": {"a": 7.224, "c": 16.973}, "sites": [["K", "6c", 0, 0, 0.3719], ["Pt", "3a", 0, 0, 0], ["Te", "9d", 0.5, 0, 0.5], ["O", "18h", 0.1311, 0.8689, 0.1889], ["O", "18h", 0.1395, 0.8605, 0.9428]], "relaxed_in": "r²SCAN", "starting_structure": "a guess, made by putting other elements into another crystal's structure, and relaxing or resizing it with learned potentials"}, "ground_state": {"method": "r²SCAN", "program": "dft", "energy_above_hull_meV_per_atom": 0, "magnetic_order": "none"}, "notes_on_the_results": {"notes": ["Without the coupling, neither edge is a threefold level that lies clear of the other bands, so no split-off energy is given."]}, "run_times": {"this_property": ["r²SCAN+SOC single point with band energies (18 atoms, 50 k-points, with a search for the band edges over many further k-points): 12 s on 16 vCPUs (AMD EPYC)."]}}